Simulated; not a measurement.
{"material": "AlN/Al₀.₀₆₂₅Ga₀.₉₃₇₅N on AlN(0001)", "family": "junctions of wurtzite nitrides and oxides", "design": {"substrate": "AlN", "face": "0001", "first": "AlN", "second": "Al0.0625Ga0.9375N"}, "junction": "AlN/Al₀.₀₆₂₅Ga₀.₉₃₇₅N on AlN(0001)", "substrate": "AlN", "face": "0001", "method": "VASP. Each layer is strained to the substrate's lattice and relaxed in r²SCAN+rVV10. Its band edges are HSE06's, plus the shift that spin–orbit coupling gives the valence edge in r²SCAN. A superlattice of the two, relaxed in r²SCAN, lines them up. An alloy's conduction edge is the centre of its lowest unfolded valley.", "check_against_measurements": {"summary": "Against ten measured wurtzite junctions, all with GaN or ZnO as one side, changes in the barrier for holes were worse than predicting none. That comes from ScAlN on GaN, which missed a second-hand value (Jin et al., 2020, as quoted by Lonergan et al., 2026) by 0.79 eV. Our DFT code gives the same barrier within 0.01, and the cause is unchecked. Scandium was left out of these rules after that was seen. The other nine missed by 0.07 on average, where their measured barriers average only 0.11 and none is over 0.25, so they miss the bar too. Of four barriers for electrons, two came out at about half the measured value, and one at over twice it. Larger barriers are unchecked, and the gaps weren't scored.", "properties": {"barrier for electrons": {"bar": "missed, with only four measured junctions against the six needed, which were 0.18 eV off on barriers that average 0.33", "least_change_taken_as_resolved": "0.35 eV"}, "barrier for holes": {"bar": "missed, with an error in a change of 0.25 eV, or 0.09 without one junction with scandium, where predicting no change has 0.17 and the bar is half of that", "least_change_taken_as_resolved": "0.35 eV"}}, "failed": {"barrier for holes, counting one junction with scandium, which was then left out of the family": "an error in a change of 0.25 eV, against a bar of 0.09 and 0.17 for predicting no change"}}, "limits": "The atoms are at rest and the interfaces abrupt. Each layer is taken as coherent and uniform, whether or not it could be grown so. This method's gaps are mostly too small, by up to about 0.3 eV in cubic III–V compounds, 0.5 in cubic II–VI ones and 0.9 in ZnO, so it can close a narrow gap that is really open. On this polar face the layers' polarisation gives them fields. The barriers are the steps at the interfaces, without those. An alloy's small cell can split its top valence bands without any strain, which lifts its valence edge. The small cell also mixes the valleys, so the conduction edge can lie 0.3 eV above the cell's lowest level, and is then uncertain by about 0.1. The line-up is the mean over two cuts of the alloy's cell, of which the first is shown.", "definition": "A barrier is the step in energy that a carrier meets in passing from the first layer into the second, as the mean of the superlattice's two interfaces. For electrons it is the second layer's conduction edge less the first's, and for holes the first layer's valence edge less the second's.", "barriers_eV": {"HSE06": {"electrons": -1.347, "holes": -0.834}, "HSE06 with spin–orbit coupling": {"electrons": -1.347, "holes": -0.837}}, "alignment_as_calculated": "of type I, with both carriers in the second layer", "fields_along_0001_in_the_superlattices_layers_MV_per_cm": [5.7, -5.0], "first_layer": {"material": "AlN", "cell": "four atoms", "unstrained_a_by_Vegards_law_A": 3.102, "mean_strain_in_plane_percent": 0.0, "strain_along_growth_axis_percent": 0.0, "mean_tensile_stress_in_plane_GPa": 0.0, "mean_bond_lengths_A": {"Al–N": 1.888}, "band_gap_eV": {"HSE06": 5.637, "HSE06 with spin–orbit coupling": 5.636}, "HSE06_valleys_above_conduction_edge_eV": {"Γ": [-0.0], "U": [0.67, 0.67, 0.67], "K": [0.71], "M": [1.55, 1.55, 1.55]}, "r2SCAN_splitting_of_top_two_valence_bands_eV": 0.223, "structure_before_relaxing": {"cell_A": [[3.102, 0.0, 0.0], [-1.551, 2.686, 0.0], [0.0, 0.0, 4.97]], "symbols": ["Al", "N", "Al", "N"], "positions_A": [[-0.0, 1.791, 1.242], [-0.0, 1.791, 3.106], [1.551, 0.895, 3.728], [1.551, 0.895, 0.621]]}, "structure_after_relaxing": {"cell_A": [[3.102, 0.0, 0.0], [-1.551, 2.686, 0.0], [0.0, 0.0, 4.97]], "symbols": ["Al", "N", "Al", "N"], "positions_A": [[0.0, 1.791, 1.226], [-0.0, 1.791, 3.123], [1.551, 0.895, 3.711], [1.551, 0.895, 0.638]]}}, "second_layer": {"material": "Al0.0625Ga0.9375N", "cell": "one special quasirandom structure of 32 atoms", "unstrained_a_by_Vegards_law_A": 3.177, "mean_strain_in_plane_percent": -2.36, "strain_along_growth_axis_percent": 1.19, "mean_tensile_stress_in_plane_GPa": -11.5, "mean_bond_lengths_A": {"Al–N": 1.872, "Ga–N": 1.924}, "band_gap_eV": {"HSE06": 3.456, "HSE06 with spin–orbit coupling": 3.453}, "HSE06_valleys_above_conduction_edge_eV": {"Γ": [0.0], "U": [1.89, 1.89, 1.89], "K": [2.5], "M": [3.21, 3.21, 3.21]}, "r2SCAN_splitting_of_top_two_valence_bands_by_strain_and_the_cells_low_symmetry_eV": 0.005, "structure_before_relaxing": {"cell_A": [[6.204, 0.0, 0.0], [-3.102, 5.373, 0.0], [0.0, 0.0, 10.485]], "symbols": ["Al", "N", "Ga", "N", "Ga", "N", "Ga", "N", "Ga", "N", "Ga", "N", "Ga", "N", "Ga", "N", "Ga", "N", "Ga", "N", "Ga", "N", "Ga", "N", "Ga", "N", "Ga", "N", "Ga", "N", "Ga", "N"], "positions_A": [[-0.0, 1.791, 1.311], [-0.0, 1.791, 3.277], [1.551, 0.895, 3.932], [1.551, 0.895, 0.655], [-0.0, 1.791, 6.553], [-0.0, 1.791, 8.519], [1.551, 0.895, 9.175], [1.551, 0.895, 5.898], [-1.551, 4.477, 1.311], [-1.551, 4.477, 3.277], [-0.0, 3.582, 3.932], [-0.0, 3.582, 0.655], [-1.551, 4.477, 6.553], [-1.551, 4.477, 8.519], [-0.0, 3.582, 9.175], [-0.0, 3.582, 5.898], [3.102, 1.791, 1.311], [3.102, 1.791, 3.277], [4.653, 0.895, 3.932], [4.653, 0.895, 0.655], [3.102, 1.791, 6.553], [3.102, 1.791, 8.519], [4.653, 0.895, 9.175], [4.653, 0.895, 5.898], [1.551, 4.477, 1.311], [1.551, 4.477, 3.277], [3.102, 3.582, 3.932], [3.102, 3.582, 0.655], [1.551, 4.477, 6.553], [1.551, 4.477, 8.519], [3.102, 3.582, 9.175], [3.102, 3.582, 5.898]]}, "structure_after_relaxing": {"cell_A": [[6.204, 0.0, 0.0], [-3.102, 5.373, 0.0], [0.0, 0.0, 10.459]], "symbols": ["Al", "N", "Ga", "N", "Ga", "N", "Ga", "N", "Ga", "N", "Ga", "N", "Ga", "N", "Ga", "N", "Ga", "N", "Ga", "N", "Ga", "N", "Ga", "N", "Ga", "N", "Ga", "N", "Ga", "N", "Ga", "N"], "positions_A": [[0.0, 1.791, 1.31], [-0.0, 1.791, 3.197], [1.544, 0.9, 3.923], [1.517, 0.915, 0.663], [0.0, 1.791, 6.551], [-0.0, 1.791, 8.487], [1.549, 0.897, 9.176], [1.549, 0.897, 5.865], [-1.55, 4.478, 1.319], [-1.552, 4.477, 3.258], [-0.0, 3.573, 3.923], [0.0, 3.543, 0.663], [-1.549, 4.479, 6.548], [-1.548, 4.479, 8.492], [-0.0, 3.579, 9.176], [0.0, 3.579, 5.865], [3.102, 1.79, 1.319], [3.102, 1.792, 3.258], [4.66, 0.9, 3.923], [4.687, 0.915, 0.663], [3.102, 1.788, 6.548], [3.102, 1.787, 8.492], [4.655, 0.897, 9.176], [4.655, 0.897, 5.865], [1.55, 4.478, 1.319], [1.552, 4.477, 3.258], [3.102, 3.582, 3.937], [3.102, 3.582, 0.639], [1.549, 4.479, 6.548], [1.548, 4.479, 8.492], [3.102, 3.582, 9.162], [3.102, 3.582, 5.877]]}}, "superlattice_before_relaxing": {"cell_A": [[6.204, 0.0, 0.0], [-3.102, 5.373, 0.0], [0.0, 0.0, 30.6]], "symbols": ["Al", "N", "Al", "N", "Al", "N", "Al", "N", "Al", "N", "Al", "N", "Al", "N", "Al", "N", "Al", "N", "Al", "N", "Al", "N", "Al", "N", "Al", "N", "Al", "N", "Al", "N", "Al", "N", "Al", "N", "Al", "N", "Al", "N", "Al", "N", "Al", "N", "Al", "N", "Al", "N", "Al", "N", "Al", "N", "Ga", "N", "Ga", "N", "Ga", "N", "Ga", "N", "Ga", "N", "Ga", "N", "Ga", "N", "Ga", "N", "Ga", "N", "Ga", "N", "Ga", "N", "Ga", "N", "Ga", "N", "Ga", "N", "Ga", "N", "Al", "N", "Ga", "N", "Ga", "N", "Ga", "N", "Ga", "N", "Ga", "N", "Ga", "N", "Ga", "N"], "positions_A": [[-0.0, 1.791, 1.226], [-0.0, 1.791, 3.123], [1.551, 0.895, 3.711], [1.551, 0.895, 0.638], [-0.0, 1.791, 6.196], [-0.0, 1.791, 8.093], [1.551, 0.895, 8.681], [1.551, 0.895, 5.608], [-0.0, 1.791, 11.166], [-0.0, 1.791, 13.063], [1.551, 0.895, 13.651], [1.551, 0.895, 10.578], [-1.551, 4.477, 1.226], [-1.551, 4.477, 3.123], [-0.0, 3.582, 3.711], [-0.0, 3.582, 0.638], [-1.551, 4.477, 6.196], [-1.551, 4.477, 8.093], [-0.0, 3.582, 8.681], [-0.0, 3.582, 5.608], [-1.551, 4.477, 11.166], [-1.551, 4.477, 13.063], [-0.0, 3.582, 13.651], [-0.0, 3.582, 10.578], [3.102, 1.791, 1.226], [3.102, 1.791, 3.123], [4.653, 0.895, 3.711], [4.653, 0.895, 0.638], [3.102, 1.791, 6.196], [3.102, 1.791, 8.093], [4.653, 0.895, 8.681], [4.653, 0.895, 5.608], [3.102, 1.791, 11.166], [3.102, 1.791, 13.063], [4.653, 0.895, 13.651], [4.653, 0.895, 10.578], [1.551, 4.477, 1.226], [1.551, 4.477, 3.123], [3.102, 3.582, 3.711], [3.102, 3.582, 0.638], [1.551, 4.477, 6.196], [1.551, 4.477, 8.093], [3.102, 3.582, 8.681], [3.102, 3.582, 5.608], [1.551, 4.477, 11.166], [1.551, 4.477, 13.063], [3.102, 3.582, 13.651], [3.102, 3.582, 10.578], [-0.0, 1.791, 16.22], [-0.0, 1.791, 18.107], [1.544, 0.9, 18.833], [1.517, 0.915, 15.573], [0.0, 1.791, 21.461], [-0.0, 1.791, 23.398], [1.549, 0.897, 24.087], [1.549, 0.897, 20.775], [-1.55, 4.478, 16.23], [-1.552, 4.477, 18.168], [-0.0, 3.573, 18.833], [-0.0, 3.543, 15.574], [-1.549, 4.479, 21.459], [-1.548, 4.479, 23.402], [0.0, 3.579, 24.087], [0.0, 3.579, 20.775], [3.102, 1.79, 16.23], [3.102, 1.792, 18.168], [4.66, 0.9, 18.833], [4.687, 0.915, 15.574], [3.102, 1.788, 21.459], [3.102, 1.787, 23.402], [4.655, 0.897, 24.087], [4.655, 0.897, 20.775], [1.55, 4.478, 16.23], [1.552, 4.477, 18.168], [3.102, 3.582, 18.848], [3.102, 3.582, 15.549], [1.549, 4.479, 21.459], [1.548, 4.479, 23.402], [3.102, 3.582, 24.072], [3.102, 3.582, 20.788], [-0.0, 1.791, 26.68], [-0.0, 1.791, 28.567], [1.544, 0.9, 29.293], [1.517, 0.915, 26.033], [-1.55, 4.478, 26.689], [-1.552, 4.477, 28.628], [-0.0, 3.573, 29.293], [-0.0, 3.543, 26.033], [3.102, 1.79, 26.689], [3.102, 1.792, 28.628], [4.66, 0.9, 29.293], [4.687, 0.915, 26.033], [1.55, 4.478, 26.689], [1.552, 4.477, 28.628], [3.102, 3.582, 29.307], [3.102, 3.582, 26.008]]}, "superlattice_after_relaxing": {"cell_A": [[6.204, 0.0, 0.0], [-3.102, 5.373, 0.0], [0.0, 0.0, 30.6]], "symbols": ["Al", "N", "Al", "N", "Al", "N", "Al", "N", "Al", "N", "Al", "N", "Al", "N", "Al", "N", "Al", "N", "Al", "N", "Al", "N", "Al", "N", "Al", "N", "Al", "N", "Al", "N", "Al", "N", "Al", "N", "Al", "N", "Al", "N", "Al", "N", "Al", "N", "Al", "N", "Al", "N", "Al", "N", "Al", "N", "Ga", "N", "Ga", "N", "Ga", "N", "Ga", "N", "Ga", "N", "Ga", "N", "Ga", "N", "Ga", "N", "Ga", "N", "Ga", "N", "Ga", "N", "Ga", "N", "Ga", "N", "Ga", "N", "Ga", "N", "Al", "N", "Ga", "N", "Ga", "N", "Ga", "N", "Ga", "N", "Ga", "N", "Ga", "N", "Ga", "N"], "positions_A": [[-0.0, 1.791, 1.236], [-0.0, 1.791, 3.123], [1.551, 0.895, 3.723], [1.549, 0.897, 0.642], [0.0, 1.791, 6.21], [0.0, 1.791, 8.098], [1.551, 0.895, 8.698], [1.551, 0.895, 5.61], [0.0, 1.791, 11.184], [0.0, 1.791, 13.068], [1.549, 0.897, 13.673], [1.551, 0.895, 10.584], [-1.55, 4.478, 1.232], [-1.55, 4.478, 3.121], [-0.0, 3.582, 3.723], [-0.0, 3.579, 0.642], [-1.551, 4.477, 6.21], [-1.551, 4.477, 8.098], [0.0, 3.582, 8.698], [0.0, 3.582, 5.61], [-1.55, 4.478, 11.186], [-1.549, 4.479, 13.074], [0.0, 3.579, 13.673], [0.0, 3.582, 10.584], [3.102, 1.79, 1.232], [3.102, 1.79, 3.121], [4.653, 0.895, 3.723], [4.655, 0.897, 0.642], [3.102, 1.791, 6.21], [3.102, 1.791, 8.098], [4.653, 0.895, 8.698], [4.653, 0.895, 5.61], [3.102, 1.789, 11.186], [3.102, 1.788, 13.074], [4.656, 0.897, 13.673], [4.653, 0.895, 10.584], [1.55, 4.478, 1.233], [1.55, 4.478, 3.121], [3.102, 3.582, 3.72], [3.102, 3.582, 0.65], [1.551, 4.477, 6.21], [1.551, 4.477, 8.098], [3.102, 3.582, 8.7], [3.102, 3.582, 5.608], [1.55, 4.478, 11.186], [1.549, 4.479, 13.074], [3.102, 3.582, 13.664], [3.102, 3.582, 10.588], [0.0, 1.791, 16.209], [0.0, 1.791, 18.106], [1.544, 0.9, 18.82], [1.517, 0.915, 15.562], [-0.0, 1.791, 21.446], [-0.0, 1.791, 23.394], [1.549, 0.897, 24.071], [1.549, 0.897, 20.773], [-1.55, 4.478, 16.218], [-1.551, 4.477, 18.166], [0.0, 3.573, 18.82], [0.0, 3.542, 15.562], [-1.549, 4.479, 21.443], [-1.548, 4.479, 23.397], [-0.0, 3.579, 24.071], [-0.0, 3.579, 20.773], [3.102, 1.79, 16.218], [3.102, 1.791, 18.166], [4.66, 0.9, 18.82], [4.687, 0.915, 15.562], [3.102, 1.788, 21.443], [3.102, 1.787, 23.397], [4.655, 0.897, 24.071], [4.655, 0.897, 20.773], [1.55, 4.478, 16.218], [1.551, 4.477, 18.166], [3.102, 3.582, 18.832], [3.102, 3.582, 15.541], [1.549, 4.479, 21.443], [1.548, 4.479, 23.397], [3.102, 3.582, 24.055], [3.102, 3.582, 20.783], [-0.0, 1.791, 26.665], [-0.0, 1.791, 28.561], [1.543, 0.9, 29.279], [1.517, 0.915, 26.028], [-1.55, 4.478, 26.672], [-1.551, 4.477, 28.622], [-0.0, 3.573, 29.28], [-0.0, 3.542, 26.028], [3.102, 1.79, 26.672], [3.102, 1.791, 28.622], [4.661, 0.9, 29.28], [4.687, 0.915, 26.028], [1.55, 4.478, 26.672], [1.551, 4.477, 28.622], [3.102, 3.582, 29.293], [3.102, 3.582, 26.003]]}, "run_times": ["r²SCAN+rVV10 relaxation of a strained layer in VASP, 2 runs (4 to 32 atoms): 98 to 1,339 s each on 16 vCPUs (Intel Xeon).", "r²SCAN and HSE06 levels of a strained layer in VASP, 2 runs (4 to 32 atoms): 66 to 2,061 s each on 16 vCPUs (AMD EPYC).", "r²SCAN levels of a strained layer, without and with spin–orbit coupling, in VASP, 2 runs (4 to 32 atoms): 37 to 803 s each on 16 vCPUs (Intel Xeon).", "r²SCAN relaxation of the superlattice in VASP, 2 runs (96 atoms): 1,090 to 1,437 s each on 60 vCPUs (Intel Xeon)."]}